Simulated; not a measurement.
{"material": "amorphous B₅₉H₂₇N₁₄ at 2.428 g/cm³", "nominal_atomic_percent": {"B": 59.0, "H": 27.0, "N": 14.0}, "how_its_cells_were_made": "Learned potentials (NEPs) cooled 6 melts of about 122 atoms (starting temperature 3000 to 3700 K) at 6.6 to 120 K/ps, at the stated density. Of several coolings of each, the amorphous one of lowest energy was annealed by the learned potential PET-MAD. The amorphous ones were 6 from NEP89. VASP, in r²SCAN+rVV10 without spin, then relaxed each glass's atoms at 0 K. Springs hindered gas molecules from forming while it was hot. The density is an input. So fast a quench leaves far more dangling bonds than a real film has, and the composition may really crystallise or unmix.", "caution": "Some of these results are doubtful; see the notes after them.", "cell": "Number 3 of 6. One cell's values scatter about the glass's.", "atoms_in_the_cell": {"B": 72, "H": 33, "N": 17}, "structure": {"method": "A learned potential's quench, last relaxed in r²SCAN+rVV10 by our DFT code.", "cubic_cell_side_angstrom": 8.954, "positions_angstrom": {"B": [[4.81, 5.6, 8.87], [4.91, 4.22, 1.02], [8.57, 7.58, 0.96], [1.5, 7.98, 4.84], [5.4, 0.27, 6.29], [4.89, 2.62, 0.45], [2.64, 6.69, 5.03], [3.29, 4.44, 6.74], [5.8, 4.21, 2.44], [8.0, 2.69, 6.73], [2.09, 6.67, 8.09], [5.75, 2.1, 4.46], [5.07, 7.37, 3.14], [2.6, 3.81, 8.37], [2.67, 5.1, 5.31], [0.63, 4.85, 1.28], [0.73, 6.39, 0.04], [5.58, 3.6, 5.24], [3.43, 3.29, 0.92], [8.49, 4.65, 2.65], [1.07, 3.69, 8.95], [2.12, 1.15, 8.4], [6.99, 4.46, 5.07], [3.23, 5.46, 8.07], [6.03, 2.49, 2.71], [6.95, 6.62, 1.05], [7.55, 3.21, 2.57], [3.65, 8.58, 1.78], [0.45, 5.34, 6.12], [3.38, 2.21, 8.57], [3.11, 6.21, 1.82], [4.57, 0.04, 3.92], [4.89, 2.36, 7.75], [5.66, 4.92, 4.0], [3.42, 2.8, 6.99], [8.05, 6.42, 8.68], [5.66, 3.99, 8.27], [7.06, 5.53, 2.35], [4.75, 5.25, 7.25], [0.44, 0.66, 3.44], [2.02, 6.02, 6.54], [8.51, 4.25, 7.1], [1.46, 6.4, 1.53], [7.34, 1.99, 3.78], [8.59, 0.28, 0.58], [7.1, 2.76, 5.33], [7.33, 3.75, 8.32], [0.06, 8.12, 5.76], [5.36, 7.02, 0.64], [7.61, 5.58, 6.28], [7.44, 7.52, 6.21], [0.92, 5.6, 2.94], [2.79, 1.72, 3.26], [1.01, 2.98, 4.21], [7.14, 8.63, 3.07], [3.35, 8.09, 5.81], [8.31, 6.14, 3.5], [7.65, 5.04, 0.84], [4.2, 7.24, 4.6], [3.44, 4.99, 0.74], [2.43, 5.64, 3.7], [4.82, 3.68, 6.65], [4.83, 3.36, 3.67], [0.39, 7.22, 2.62], [0.21, 3.56, 5.64], [7.7, 7.28, 2.4], [8.56, 6.59, 5.19], [6.94, 6.07, 4.69], [1.66, 0.4, 6.89], [8.22, 3.45, 4.13], [8.78, 4.8, 8.67], [2.41, 3.87, 4.14]], "H": [[8.7, 0.02, 7.69], [1.28, 3.75, 1.33], [2.73, 2.84, 1.75], [3.38, 8.89, 0.68], [7.94, 0.61, 8.58], [7.57, 2.69, 8.81], [4.74, 7.39, 7.18], [1.66, 8.86, 0.96], [5.16, 6.02, 6.46], [5.4, 8.08, 0.04], [3.99, 8.66, 7.79], [2.48, 0.07, 7.87], [1.41, 1.6, 7.38], [2.68, 7.63, 8.43], [6.99, 0.07, 5.07], [2.89, 2.17, 6.15], [3.99, 1.49, 5.33], [1.27, 1.45, 1.27], [6.66, 1.54, 0.99], [2.02, 8.46, 2.95], [0.79, 7.69, 7.68], [3.4, 5.41, 2.91], [5.37, 0.81, 1.61], [8.54, 1.74, 7.16], [8.77, 0.2, 5.28], [5.95, 0.6, 8.24], [8.12, 2.75, 1.64], [8.12, 0.96, 1.41], [6.3, 6.57, 7.68], [6.7, 1.58, 7.17], [1.18, 2.76, 5.64], [0.55, 4.82, 5.03], [0.48, 2.68, 0.04]], "N": [[1.09, 8.31, 3.36], [6.56, 8.51, 5.83], [3.41, 2.98, 3.71], [5.78, 1.2, 7.43], [5.74, 1.74, 1.39], [5.44, 6.38, 4.26], [2.3, 0.11, 5.63], [4.29, 7.22, 1.88], [5.77, 8.64, 3.17], [1.34, 1.76, 3.5], [4.86, 1.03, 5.05], [7.99, 0.73, 3.51], [4.33, 8.28, 6.91], [1.19, 0.72, 0.57], [3.52, 0.51, 2.88], [0.48, 8.51, 7.13], [7.28, 6.61, 7.39]]}}, "density": {"method": "It's an input.", "g_per_cm3": 2.43}, "pressure": {"method": "The static pressure at that density, in r²SCAN+rVV10 by our DFT code.", "known_error": "It was within 1.5 GPa of VASP's in 19 films. It depends on the quench, and isn't a prediction of a deposited film's stress.", "caution": "Some of these results are doubtful; see the notes after them.", "gpa": 22.2, "notes_on_the_results": {"caution": ["At this density the quenched network is strongly compressed, so the values below aren't those of a film that is free of stress."]}}, "thermal_conductivity": {"method": "Calculated by the harmonic theory of Allen and Feldman, in r²SCAN+rVV10 without spin, by our plane-wave PAW DFT code. That relaxed the cell's atoms again at its volume, to 0.003 eV/Å, and found its force constants by perturbation theory, at 500 eV and the k-point (¼, ¼, ¼). They were interpolated to 4×4×4 wavevectors. The long-ranged forces of the Born charges are left out in this cell, and the levels there are smeared by 0.05 eV. A mode's diffusivity sums its couplings to the others by the heat flux, and we gave that sum's delta function a Gaussian's standard deviation of 2.3 meV, which is four spacings of the lower half of the modes. The modes have Bose–Einstein statistics, and the structure is frozen at every temperature. Anharmonicity, the long free paths of sound waves, any electrons' heat and a film's interfaces are left out.", "known_error": "It failed its check, and can read far too low. For 17 films of silicon nitride, silicon and carbon at room temperature, it gave a median 0.7 of the measured value, and 0.4 to 1.0 for eight in ten. It told them apart no better than one constant does. Hydrogenated silicon came out at a third of the measured value, and a bulk diamond-like carbon at under a tenth. Three carbon films read 0.8 to 1.5 at room temperature, and 0.4 to 0.9 at 100 K.", "cautions": ["Some of these results are doubtful; see the notes after them."], "at_300_k_w_per_m_k": 1.47, "along_x_y_and_z_at_300_k_w_per_m_k": [1.61, 1.49, 1.3], "by_temperature_w_per_m_k": {"100 K": 0.435, "150 K": 0.759, "200 K": 1.04, "250 K": 1.28, "300 K": 1.47, "400 K": 1.74, "500 K": 1.91, "600 K": 2.02}, "notes_on_the_results": {"cautions": ["In this cell, halving or doubling the Gaussian changes the value at 300 K by 11%.", "In this cell, halving or doubling the Gaussian changes the value at 100 K by 31%.", "Its response to a field was very uneven, or off by over 10% by the program's estimate, so it was run again without the field."]}}, "notes_on_the_results": {"caution": ["Some or all of this glass's cells have partly unmixed, into domains about as wide as a cell. So the values can depend on the cell's size, and needn't be a uniform glass's."]}, "run_times": ["r²SCAN+rVV10 relaxation, perturbation theory with a field and Allen–Feldman sums in our DFT code (122 atoms): 394 s on 16 vCPUs (AMD EPYC).", "r²SCAN+rVV10 relaxation, perturbation theory and Allen–Feldman sums in our DFT code (122 atoms): 330 s on 16 vCPUs (AMD EPYC)."]}